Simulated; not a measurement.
{"reaction": "SiMe3(SH) → SiMe3 + SH", "what": "Loss of SH from trimethyl(sulfanyl)silane as a radical, in the gas", "ligands": {"Me": "methyl", "SH": "sulfanyl"}, "about": "Each species is calculated as one uncharged molecule in vacuum, in its lowest form found, whatever its form in a real solid, liquid or vapour. Molecules are chosen to fill series, and some have never been made.", "series": ["Loss of SH from MMe3(SH) as a radical, in the gas", "Loss of X from SiMe3X as a radical, in the gas", "Loss of SH from Si(SH)Z3 as a radical, in the gas"], "method": {"program": "The DFT code, in Gaussian basis sets, with all electrons and scalar relativity (X2C).", "structures": "Shapes, conformers and spins were searched with the learned potential OrbMol-v2. The lowest few of each spin were then relaxed in PBE0-D3(BJ), which also gave the harmonic vibrations. That used x2c-TZVPPall on C and H, and the energies' basis on other atoms.", "energies": "Single points on those structures, each with a search for lower electronic states, in x2c-TZVPPall (quadruple zeta from K on) with added diffuse functions, and with no counterpoise correction. Open shells are unrestricted, and so is a singlet where that lowers it. Each species has the spin that is lowest in ωB97M-V, which is the main method. ωB97M(2) is a double hybrid.", "CCSD(T)": "On restricted Hartree–Fock orbitals, in x2c-TZVPPall, plus MP2's change on going to x2c-QZVPPall with added diffuse functions. Hf to Hg instead have cc-pwCVTZ-PP and cc-pwCVQZ-PP, with core potentials. The valence is correlated, with any shells just under it, and the rest is frozen. It isn't extrapolated to a complete basis.", "thermal_terms": "An ideal gas at 1 bar, of rigid rotors with PBE0-D3(BJ)'s unscaled harmonic vibrations. The entropy of modes under about 100 cm⁻¹ is damped by Grimme's formula. Only one conformer counts, so entropies and free energies of floppy molecules are rough. All the methods share these terms, and the spin–orbit shift.", "charges_and_bond_orders": "Intrinsic charges and spin populations come from the DFT code's own form of intrinsic atomic orbitals, and bond orders are Wiberg–Mayer indices in similar orbitals.", "spin_orbit_coupling": "Only degenerate radicals' first-order lowering is counted, from their PBE0 orbitals, or for a free atom from the DFT code's built-in PBE atom."}, "check_against_measurements": "This reaction counts as unchecked, as the check had too few cases like it. On 36 measured main-group bond enthalpies (nearly all to H, halogens or alkyls, and none of them to Ga or In), ωB97M-V is off by a mean of 10 kJ/mol (3.1%), and passes the marks that were set beforehand.", "check_of_the_search": "Of 139 random reactions that were searched again, with 2.5 times the effort and other random starts, 0 of 263 species and 2 of 32 saddles came out over 4 kJ/mol lower. The largest fall in a barrier was 41 kJ/mol (13%). The reaction enthalpies moved by a mean of 0.1 kJ/mol (0.04%). That leaves out 1 whose repeat hadn't ended.", "products_less_reactants": {"enthalpy_at_298_K_kJ_per_mol": {"ωB97M-V": 402.8, "PBE0-D3(BJ)": 385.8, "r²SCAN-D4": 379.2, "ωB97M(2)": 399.4, "CCSD(T)": 391.3}, "agreement": "The 5 values agree on its sign. They span 24 kJ/mol, or 6% of ωB97M-V's.", "its_parts_kJ_per_mol": {"ωB97M-V electronic energy": 413.5, "spin–orbit shift": -2.3, "PBE0-D3(BJ) zero-point energy": -12.3, "heating to 298 K": 4.0}, "PBE0-D3(BJ)_entropy_at_298_K_J_per_mol_K": 148, "ωB97M-V_Gibbs_energy_at_1_bar_kJ_per_mol": {"298 K": 359, "500 K": 329, "700 K": 299}, "D3(BJ)_dispersion's_part_of_PBE0's_value_kJ_per_mol": 9.4}, "the_broken_bond_in_PBE0-D3(BJ)": {"ligand": "SH", "distances_Å": {"Si–S": 2.159}, "bond_order": 0.93, "relaxed_force_constant_N_per_m": 221, "ligand's_intrinsic_charge_e": -0.27, "ligand's_Bader_charge_e": -0.72, "electronic_energy_to_part_the_unrelaxed_fragments_kJ_per_mol": 396, "their_relaxation_afterwards_kJ_per_mol": {"the rest": 0, "the ligand": 0}}, "ceilings_on_the_rate": {"method": "A rough ceiling, as no path was searched: the equilibrium constant, times the rate at which the two products would rejoin if every collision of hard spheres 5 Å across did so, and at most kT/h. A barrier to rejoining, a change of spin or the need to line up makes the real rate lower, perhaps by powers of ten. It's the forward rate alone, in the high-pressure limit, so a small molecule at a reactor's pressure can be far slower, and a surface far faster. The rates aren't checked against measurements, and an error of 10 kJ/mol changes one 8-fold at 300 °C. The methods share their entropies, whose error can be tenfold too, and isn't in the spread.", "200 °C": {"log10_of_the_rate_per_s": {"ωB97M-V": -26.8, "PBE0-D3(BJ)": -24.9, "r²SCAN-D4": -24.2, "ωB97M(2)": -26.4, "CCSD(T)": -25.5}, "spread_across_methods_in_powers_of_ten": 2.6, "in_ωB97M-V": {"set_by": "the products' parting", "ΔH_kJ_per_mol": 402, "log10_of_the_prefactor_of_exp(−ΔH/RT)_per_s": 17.6}}, "300 °C": {"log10_of_the_rate_per_s": {"ωB97M-V": -19.1, "PBE0-D3(BJ)": -17.6, "r²SCAN-D4": -17.0, "ωB97M(2)": -18.8, "CCSD(T)": -18.1}, "spread_across_methods_in_powers_of_ten": 2.2, "in_ωB97M-V": {"set_by": "the products' parting", "ΔH_kJ_per_mol": 402, "log10_of_the_prefactor_of_exp(−ΔH/RT)_per_s": 17.5}}, "400 °C": {"log10_of_the_rate_per_s": {"ωB97M-V": -13.7, "PBE0-D3(BJ)": -12.4, "r²SCAN-D4": -11.9, "ωB97M(2)": -13.4, "CCSD(T)": -12.8}, "spread_across_methods_in_powers_of_ten": 1.8, "in_ωB97M-V": {"set_by": "the products' parting", "ΔH_kJ_per_mol": 401, "log10_of_the_prefactor_of_exp(−ΔH/RT)_per_s": 17.4}}}, "species": [{"species": "SiMe3(SH)", "name": "trimethyl(sulfanyl)silane", "formula": "C3H10SSi", "spin": "singlet", "starts_relaxed": {"by the learned potential": 24, "by DFT, until clearly higher": 1}, "in_PBE0-D3(BJ)": {"bonds_to_the_centre": [{"ligand": "Me", "count": 3, "distances_Å": {"Si–C": 1.867}, "bond_order": 0.9, "relaxed_force_constant_N_per_m": 290, "ligand's_intrinsic_charge_e": -0.27}, {"ligand": "SH", "count": 1, "distances_Å": {"Si–S": 2.159}, "bond_order": 0.93, "relaxed_force_constant_N_per_m": 221, "ligand's_intrinsic_charge_e": -0.27}], "angles_degrees": {"C–Si–C": [110, 111], "C–Si–S": [104, 110]}, "centre's_charge_e": {"intrinsic": 1.12, "Bader": 2.81}, "dipole_moment_D": 1.84, "highest_filled_level_eV": -7.05, "orbital_gap_eV": 6.68, "zero_point_energy_kJ_per_mol": 316.0, "entropy_at_298_K_J_per_mol_K": 384, "strongest_harmonic_infrared_bands_[cm⁻¹,km/mol]": [[464, 29], [638, 24], [862, 204], [871, 102], [1273, 84]], "atoms_Å": "Si 0.000 0.000 0.000; C -1.678 0.572 -0.585; H -2.416 0.513 0.218; H -2.033 -0.035 -1.420; H -1.626 1.611 -0.920; C 0.589 1.017 1.452; H -0.132 0.980 2.270; H 0.726 2.062 1.160; H 1.545 0.648 1.829; C 1.255 0.070 -1.383; H 2.222 -0.317 -1.056; H 0.925 -0.525 -2.236; H 1.402 1.101 -1.718; S -0.313 -2.047 0.611; H 0.961 -2.253 0.979"}}, {"species": "SiMe3", "name": "trimethylsilicon", "formula": "C3H9Si", "spin": "doublet", "⟨S²⟩_in_ωB97M-V": 0.751, "starts_relaxed": {"by the learned potential": 16, "by DFT, until clearly higher": 1}, "in_PBE0-D3(BJ)": {"bonds_to_the_centre": [{"ligand": "Me", "count": 3, "distances_Å": {"Si–C": 1.879}, "bond_order": 0.93, "relaxed_force_constant_N_per_m": 273, "ligand's_intrinsic_charge_e": -0.28}], "angles_degrees": {"C–Si–C": [110]}, "centre's_charge_e": {"intrinsic": 0.85, "Bader": 2.1}, "centre's_intrinsic_spin_population": 0.89, "dipole_moment_D": 0.73, "highest_filled_level_eV": -5.2, "orbital_gap_eV": 3.71, "zero_point_energy_kJ_per_mol": 287.4, "entropy_at_298_K_J_per_mol_K": 337, "strongest_harmonic_infrared_bands_[cm⁻¹,km/mol]": [[725, 30], [860, 192], [1261, 46], [3029, 30], [3112, 22]], "atoms_Å": "Si 0.000 0.000 0.000; C 0.054 0.152 1.872; H -0.564 -0.611 2.349; H 1.072 0.048 2.250; H -0.323 1.133 2.182; C 1.090 1.308 -0.794; H 0.731 2.309 -0.529; H 1.080 1.225 -1.882; H 2.124 1.222 -0.457; C -1.767 0.159 -0.618; H -2.412 -0.603 -0.177; H -2.173 1.140 -0.350; H -1.819 0.059 -1.704"}}, {"species": "SH", "name": "sulfanyl radical", "formula": "HS", "smiles": "[SH]", "spin": "doublet", "⟨S²⟩_in_ωB97M-V": 0.753}], "run_times": ["search over shapes, conformers and spins, with the learned potential OrbMol-v2, 3 runs (2 to 15 atoms): 11 to 28 s each on 4 vCPUs (AMD EPYC).", "PBE0-D3(BJ) relaxations and vibrations, in the DFT code, 3 runs (2 to 15 atoms): 5 to 77 s each on 4 vCPUs (AMD EPYC).", "single points in four functionals, with PBE0's charges and bond orders, in the DFT code, 3 runs (2 to 15 atoms): 8 to 99 s each on 4 vCPUs (AMD EPYC).", "CCSD(T) in a triple-zeta basis, and MP2 in a quadruple-zeta one, in the DFT code, 2 runs (13 to 15 atoms): 43 to 54 s each on 16 vCPUs (AMD EPYC).", "CCSD(T) in a triple-zeta basis, and MP2 in a quadruple-zeta one, in the DFT code (2 atoms): 4 s on 4 vCPUs (AMD EPYC).", "PBE0-D3(BJ) single points of the two unrelaxed fragments, in the DFT code (13 atoms): 5 s on 4 vCPUs (AMD EPYC)."]}